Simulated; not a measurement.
{"formula": "C16H12Mn3N2O16", "space_group": "P-1", "property": "magnetic ground state among collinear orders", "method": {"name": "r²SCAN+rVV10", "program": "dft", "known_error": "On insulators without a U in our tests, it told rightly whether a magnet has a net moment or is an antiferromagnet in 124 of 135, missed measured ordered moments by 0.4 μB on average, and gave an order to 9 of 22 that really have none. Its competing phases and elements may have used one too. Put on one zero, their energies agreed within 0.13 meV per atom in nine of ten, but about one magnetic run in fifty ended in another state."}, "notes": ["The moments are spins alone, and a site's is that within a sphere whose radius is about 0.4 of its atom's shortest bond.", "A label such as Mn1 counts that element's sites, in the structure's order.", "Without a U, the gap in r²SCAN+rVV10 of a compound with moments on an open d shell can be several times too narrow."], "caution": "Some of these results are doubtful; see the notes after them.", "structure": {"cell": {"a": 6.324, "b": 8.391, "c": 9.785, "alpha": 109.7, "beta": 96.44, "gamma": 100.55}, "sites": [["N", "2i", 0.3136, 0.146, 0.5526], ["H", "2i", 0.0442, 0.3437, 0.1224], ["H", "2i", 0.1297, 0.7949, 0.6374], ["H", "2i", 0.2084, 0.7244, 0.9277], ["H", "2i", 0.2066, 0.8295, 0.216], ["H", "2i", 0.4476, 0.2462, 0.1197], ["H", "2i", 0.5147, 0.6419, 0.9782], ["Mn", "1a", 0, 0, 0], ["Mn", "2i", 0.4299, 0.4393, 0.6733], ["C", "2i", 0.0839, 0.5947, 0.3442], ["C", "2i", 0.1613, 0.788, 0.4181], ["C", "2i", 0.1753, 0.8692, 0.5691], ["C", "2i", 0.2189, 0.8885, 0.3346], ["C", "2i", 0.255, 0.0484, 0.6316], ["C", "2i", 0.2819, 0.1459, 0.7943], ["C", "2i", 0.2907, 0.0677, 0.4066], ["C", "2i", 0.3492, 0.1851, 0.3238], ["O", "2i", 0.0692, 0.7494, 0.9546], ["O", "2i", 0.0997, 0.4776, 0.6425], ["O", "2i", 0.2123, 0.5183, 0.2701], ["O", "2i", 0.2264, 0.0593, 0.872], ["O", "2i", 0.2882, 0.121, 0.1852], ["O", "2i", 0.3625, 0.3079, 0.8398], ["O", "2i", 0.4581, 0.3377, 0.3994], ["O", "2i", 0.4493, 0.654, 0.887]], "relaxed_in": "r²SCAN+rVV10", "starting_structure": "a measured one from the Crystallography Open Database"}, "values": {"magnetic_order": "antiferromagnetic", "kind_of_order_is_decided_in_this_method": true, "net_moment_μB_per_formula_unit": 0.0, "site_moments_μB": {"Mn1": [4.17, -4.17], "Mn2": [4.25, -4.25]}, "list_of_orders": [{"order": "the ground state's order (spins opposed in all of the Mn2–Mn2 pairs at 4.00 Å, none of the Mn1–Mn2 pairs at 5.14 Å, all at 6.02 Å and all of the Mn2–Mn2 pairs at 6.06 Å)", "energy_meV_per_magnetic_atom": -6.2}, {"order": "spins opposed in all of the Mn2–Mn2 pairs at 4.00 Å, all of the Mn1–Mn2 pairs at 5.14 Å, none at 6.02 Å and none of the Mn2–Mn2 pairs at 6.06 Å", "energy_meV_per_magnetic_atom": -5.6}, {"order": "spins opposed in all of the Mn2–Mn2 pairs at 4.00 Å, none of the Mn1–Mn2 pairs at 5.14 Å, none at 6.02 Å and all of the Mn2–Mn2 pairs at 6.06 Å", "energy_meV_per_magnetic_atom": -4.8}, {"order": "parallel spins", "energy_meV_per_magnetic_atom": 0}]}, "ground_state": {"method": "r²SCAN+rVV10", "program": "dft", "energy_above_hull_meV_per_atom": 145}, "notes_on_the_results": {"notes": ["By their coarse meshes of k-points, the list's energies can be several meV off.", "Spins are opposed in all of the Mn2–Mn2 pairs at 4.00 Å and in none of the Mn1–Mn2 pairs at 5.14 Å. The spins form alternating (1 0 −2) layers, 4.0 Å apart.", "This is the lowest state found from 17 collinear starts. The list's distances and energies, per Mn, are from rougher runs with fewer k-points, on the structure relaxed from parallel spins. With the full k-points, and relaxed only where that promised a gain, this state lies 6.2 meV per Mn below parallel spins. Relaxing this order promised next to no gain, so its structure is the one to which the parallel start relaxed. The list leaves out further states, from −4.5 up."]}}